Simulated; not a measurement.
{"formula": "K3MgV2F9", "space_group": "P-3m1", "property": "electric field gradients and quadrupole couplings", "method": {"name": "r²SCAN+U (U = 1 eV on V)", "program": "dft", "known_error": "In our tests on 74 crystals, none a known magnet or with a U, 83 quadrupole couplings lay typically 10% from the measured ones, but small ones can be far off, and in four salts with nearly degenerate d orbitals Fe's Mössbauer splittings were mostly 1.6 to 3 times too large."}, "notes": ["The gradients are for atoms at rest. Vzz is the tensor's principal value of largest size. A coupling is the size of eQVzz/h, for the isotope's tabulated quadrupole moment Q (Stone, IAEA, INDC(NDS)-0833, 2021). A site's number counts its element's sites in the structure's order.", "The gradients are those of the magnetic state, whose order, uneven filling of the orbitals or slight distortion can give a site a gradient or an asymmetry that the structure's symmetry forbids. Where it makes a site's atoms differ, the largest is given. An NQR line leaves out the hyperfine field of that order, which would split it.", "The remaining notes are on the crystal's structure and ground state.", "In our tests on five chlorides and bromides, the gap in r²SCAN with a U was up to 1.5 eV too narrow. We have tested no fluoride, whose gap may be several eV too narrow.", "r²SCAN+U can choose the wrong magnetic order, or give one to a crystal that really has none."], "structure": {"cell": {"a": 5.769, "c": 7.077}, "sites": [["K", "1a", 0, 0, 0], ["K", "2d", "1/3", "2/3", 0.332], ["Mg", "1b", 0, 0, 0.5], ["V", "2d", "1/3", "2/3", 0.8269], ["F", "3e", 0.5, 0, 0], ["F", "6i", 0.1622, 0.8378, 0.6607]], "relaxed_in": "r²SCAN+U (U = 1 eV on V)", "starting_structure": "a calculated one from the Alexandria database"}, "values": {"sites": {"K1": {"Vzz_1e21_V_per_m2": -0.084, "asymmetry": 0.0, "isotope": "39K", "quadrupole_coupling_size_MHz": 0.122, "highest_NQR_line_MHz": 0.061}, "K2": {"Vzz_1e21_V_per_m2": 0.064, "asymmetry": 0.0, "isotope": "39K", "quadrupole_coupling_size_MHz": 0.093, "highest_NQR_line_MHz": 0.047}, "Mg": {"Vzz_1e21_V_per_m2": 0.064, "asymmetry": 0.0, "isotope": "25Mg", "quadrupole_coupling_size_MHz": 0.306, "highest_NQR_line_MHz": 0.092}, "V": {"Vzz_1e21_V_per_m2": -0.051, "asymmetry": 0.0, "Vzz_axis": "along c", "isotope": "51V", "quadrupole_coupling_size_MHz": 0.064, "highest_NQR_line_MHz": 0.014}, "F1": {"Vzz_1e21_V_per_m2": 6.89, "asymmetry": 0.01}, "F2": {"Vzz_1e21_V_per_m2": 5.66, "asymmetry": 0.0}}}, "ground_state": {"method": "r²SCAN+U", "program": "dft", "energy_above_hull_meV_per_atom": 0, "magnetic_order": "antiferromagnetic"}, "notes_on_the_results": {"notes": ["By Löwdin's projections, V's d orbitals hold 3.52 electrons, and dxy + dx²−y² − (dxz + dyz)/2 − dz² is +0.01, with z along the axis of Vzz. These counts move charge from anions to cations, so they compare only between sites with like neighbours, and to about 0.03 electron. A positive imbalance makes Vzz more positive, but uneven p orbitals, which aren't counted, often outweigh it."]}, "run_times": {"this_property": ["r²SCAN+U single point with electric field gradients (15 atoms, 243 k-points, spin-polarised): 10 s on 16 vCPUs (Intel Xeon).", "r²SCAN+U single point (15 atoms, 243 k-points, spin-polarised): 24 s on 16 vCPUs (Intel Xeon).", "Together these used 9.1 vCPU-minutes."]}}